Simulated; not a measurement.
{"formula": "C11H8Cl4N3ORe", "space_group": "P-1", "property": "electric field gradients and quadrupole couplings", "method": {"name": "r²SCAN+rVV10", "program": "dft", "known_error": "In our tests on 74 crystals, 83 quadrupole couplings of various elements lay typically 10% from the measured ones, and within 25% four times in five, though small ones can be far off."}, "notes": ["The gradients are for atoms at rest. Vzz is the tensor's principal value of largest size. A coupling is the size of eQVzz/h, for the isotope's tabulated quadrupole moment Q (Stone, IAEA, INDC(NDS)-0833, 2021). A site's number counts its element's sites in the structure's order. The gradients are calculated with harder PAW data than usual, which can change the gradients at elements other than Re by about a tenth.", "Spin–orbit coupling is left out, which can move the gradients at and beside Re. In our tests it moved some heavy elements' by next to nothing, and Bi's in Bi₂Se₃ by over half.", "Our tests had no ²H, and no ¹⁴N in a molecule. Where water or a CH₃, NH₃ or NH₄ group turns, a measured coupling is an average, and can be far smaller."], "caution": "Some of these results are doubtful; see the notes after them.", "structure": {"cell": {"a": 6.868, "b": 8.452, "c": 13.128, "alpha": 78.48, "beta": 77.8, "gamma": 71.57}, "sites": [["Re", "2i", 0.0145, 0.4178, 0.252], ["C", "2i", 0.0989, 0.2008, 0.0414], ["C", "2i", 0.1218, 0.1056, 0.1401], ["C", "2i", 0.1541, 0.8537, 0.6056], ["C", "2i", 0.1837, 0.124, 0.9519], ["C", "2i", 0.2288, 0.9339, 0.1495], ["C", "2i", 0.2496, 0.6273, 0.5136], ["C", "2i", 0.2517, 0.948, 0.5231], ["C", "2i", 0.2931, 0.9542, 0.9619], ["C", "2i", 0.317, 0.858, 0.0601], ["C", "2i", 0.3514, 0.7128, 0.4289], ["C", "2i", 0.3535, 0.8754, 0.4338], ["O", "2i", 0.1656, 0.4454, 0.1361], ["N", "2i", 0.0259, 0.1793, 0.234], ["N", "2i", 0.0538, 0.9214, 0.695], ["N", "2i", 0.1551, 0.6949, 0.6017], ["H", "2i", 0.0075, 0.3316, 0.034], ["H", "2i", 0.1642, 0.1946, 0.8747], ["H", "2i", 0.2434, 0.0751, 0.5309], ["H", "2i", 0.2423, 0.5022, 0.5115], ["H", "2i", 0.2435, 0.8617, 0.2268], ["H", "2i", 0.4041, 0.726, 0.066], ["H", "2i", 0.4315, 0.9451, 0.3682], ["H", "2i", 0.4278, 0.6509, 0.3604], ["Cl", "2i", 0.0752, 0.3362, 0.6748], ["Cl", "2i", 0.2863, 0.3186, 0.3541], ["Cl", "2i", 0.3115, 0.481, 0.8022], ["Cl", "2i", 0.4008, 0.8603, 0.8498]], "relaxed_in": "r²SCAN+rVV10", "starting_structure": "a measured one from the Crystallography Open Database"}, "values": {"sites": {"Re": {"Vzz_1e21_V_per_m2": -17.6, "asymmetry": 0.57, "Vzz_axis": "at 89° to its shortest bond (to O)", "isotope": "187Re", "quadrupole_coupling_size_MHz": 825, "highest_NQR_line_MHz": 234}, "C1": {"Vzz_1e21_V_per_m2": 3.55, "asymmetry": 0.19}, "C2": {"Vzz_1e21_V_per_m2": -3.26, "asymmetry": 0.22}, "C3": {"Vzz_1e21_V_per_m2": -2.75, "asymmetry": 0.78}, "C4": {"Vzz_1e21_V_per_m2": 3.36, "asymmetry": 0.18}, "C5": {"Vzz_1e21_V_per_m2": 3.53, "asymmetry": 0.23}, "C6": {"Vzz_1e21_V_per_m2": 3.99, "asymmetry": 0.87}, "C7": {"Vzz_1e21_V_per_m2": 3.7, "asymmetry": 0.25}, "C8": {"Vzz_1e21_V_per_m2": -4.15, "asymmetry": 0.19}, "C9": {"Vzz_1e21_V_per_m2": 3.27, "asymmetry": 0.17}, "C10": {"Vzz_1e21_V_per_m2": 3.84, "asymmetry": 0.09}, "C11": {"Vzz_1e21_V_per_m2": 4.7, "asymmetry": 0.01}, "O": {"Vzz_1e21_V_per_m2": -7.49, "asymmetry": 0.19, "isotope": "17O", "quadrupole_coupling_size_MHz": 4.64, "highest_NQR_line_MHz": 1.38}, "N1": {"Vzz_1e21_V_per_m2": -3.3, "asymmetry": 0.45, "isotope": "14N", "quadrupole_coupling_size_MHz": 1.63, "highest_NQR_line_MHz": 1.41}, "N2": {"Vzz_1e21_V_per_m2": -9.68, "asymmetry": 0.26, "isotope": "14N", "quadrupole_coupling_size_MHz": 4.78, "highest_NQR_line_MHz": 3.89}, "N3": {"Vzz_1e21_V_per_m2": -4.5, "asymmetry": 0.26, "isotope": "14N", "quadrupole_coupling_size_MHz": 2.23, "highest_NQR_line_MHz": 1.81}, "H1": {"Vzz_1e21_V_per_m2": 2.78, "asymmetry": 0.07, "isotope": "2H", "quadrupole_coupling_size_MHz": 0.192, "highest_NQR_line_MHz": 0.148}, "H2": {"Vzz_1e21_V_per_m2": 2.76, "asymmetry": 0.08, "isotope": "2H", "quadrupole_coupling_size_MHz": 0.19, "highest_NQR_line_MHz": 0.147}, "H3": {"Vzz_1e21_V_per_m2": 2.74, "asymmetry": 0.05, "isotope": "2H", "quadrupole_coupling_size_MHz": 0.19, "highest_NQR_line_MHz": 0.144}, "H4": {"Vzz_1e21_V_per_m2": 2.66, "asymmetry": 0.07, "isotope": "2H", "quadrupole_coupling_size_MHz": 0.184, "highest_NQR_line_MHz": 0.141}, "H5": {"Vzz_1e21_V_per_m2": 2.8, "asymmetry": 0.07, "isotope": "2H", "quadrupole_coupling_size_MHz": 0.194, "highest_NQR_line_MHz": 0.149}, "H6": {"Vzz_1e21_V_per_m2": 2.77, "asymmetry": 0.07, "isotope": "2H", "quadrupole_coupling_size_MHz": 0.191, "highest_NQR_line_MHz": 0.147}, "H7": {"Vzz_1e21_V_per_m2": 2.69, "asymmetry": 0.03, "isotope": "2H", "quadrupole_coupling_size_MHz": 0.186, "highest_NQR_line_MHz": 0.141}, "H8": {"Vzz_1e21_V_per_m2": 2.68, "asymmetry": 0.05, "isotope": "2H", "quadrupole_coupling_size_MHz": 0.185, "highest_NQR_line_MHz": 0.142}, "Cl1": {"Vzz_1e21_V_per_m2": 16.4, "asymmetry": 0.61, "isotope": "35Cl", "quadrupole_coupling_size_MHz": 32.4, "highest_NQR_line_MHz": 17.2}, "Cl2": {"Vzz_1e21_V_per_m2": 19.6, "asymmetry": 0.3, "isotope": "35Cl", "quadrupole_coupling_size_MHz": 38.7, "highest_NQR_line_MHz": 19.6}, "Cl3": {"Vzz_1e21_V_per_m2": 19.5, "asymmetry": 0.51, "isotope": "35Cl", "quadrupole_coupling_size_MHz": 38.5, "highest_NQR_line_MHz": 20.1}, "Cl4": {"Vzz_1e21_V_per_m2": 34.8, "asymmetry": 0.15, "isotope": "35Cl", "quadrupole_coupling_size_MHz": 68.7, "highest_NQR_line_MHz": 34.5}}}, "ground_state": {"method": "r²SCAN+rVV10", "program": "dft", "energy_above_hull_meV_per_atom": 297, "magnetic_order": "none"}, "notes_on_the_results": {"notes": ["By Löwdin's projections, Re's d orbitals hold 5.07 electrons, and dxy + dx²−y² − (dxz + dyz)/2 − dz² is −0.40, with z along the axis of Vzz. These counts move charge from anions to cations, so they compare only between sites with like neighbours, and to about 0.03 electron. A positive imbalance makes Vzz more positive, but uneven p orbitals, which aren't counted, often outweigh it.", "Where the asymmetry is near 1, Vzz's sign and axis say little.", "The remaining notes are on the crystal's structure and ground state.", "Its volume ends 5% smaller than in the measured structure from which it began. The calculation leaves out thermal and zero-point expansion.", "In our tests on crystals of molecules, so narrow a gap in r²SCAN+rVV10 was typically 25 to 40% narrower than HSE06's."]}, "run_times": {"this_property": ["r²SCAN+rVV10 single point with electric field gradients (56 atoms, 72 k-points, 800 eV cutoff): 2.5 min on 16 vCPUs (Intel Xeon).", "r²SCAN+rVV10 single point (56 atoms, 72 k-points): 58 s on 16 vCPUs (Intel Xeon).", "Together these used 56 vCPU-minutes."]}}